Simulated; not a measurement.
{"title": "On β-ZrF₄(100) with one added ZrF₄ unit, one Zr atom takes 4 tfac in exchange for the surface's halide", "sort": "ligand exchange", "process": "A model of a step in thermal atomic layer etching. Materials and reagents are varied systematically, so this pair needn't be a known or workable etch.", "surface": "β-ZrF₄(100) with one added ZrF₄ unit. The reacting atom is the added Zr. As prepared it has 6 F as neighbours, of which 2 F are terminal. But the starting surface here is a rebuilt form that a search found, 0.06 eV below the prepared one in r²SCAN+rVV10, in which the Zr atom has 6 F as neighbours.", "notation": "Each energy is that of its equation's right side less the left, so it's negative where energy is released. What isn't in square brackets is a gas. tfac is trifluoroacetylacetonate.", "series": [{"series": "On fluorides and fluorinated surfaces, a metal atom takes 4 tfac in exchange for the surface's halide", "what_changes": "the surface", "here": "β-ZrF₄(100) with one added ZrF₄ unit"}, {"series": "On β-ZrF₄(100) with one added ZrF₄ unit, one Zr atom takes 4 of an anionic ligand in exchange for the surface's halide", "what_changes": "the ligand", "here": "tfac"}, {"series": "On β-ZrF₄(100) with one added ZrF₄ unit, one Zr atom takes one tfac after another", "what_changes": "their number", "here": 4}, {"series": "On fluorides and fluorinated surfaces, a metal atom takes as many tfac as its valence", "what_changes": "the surface", "here": "β-ZrF₄(100) with one added ZrF₄ unit"}], "method": {"slab": "The slab was cut from the crystal, at r²SCAN+rVV10's lattice, as a stoichiometric and nonpolar one whose ending the learned potential PET-MAD chose. Both its sides were relaxed in r²SCAN+rVV10 before its lowest atoms were held. One formula unit was then put on top, in the lowest place that the potential found, as a model of a rough surface. A search with that potential then led to a lower form of its top, which DFT confirmed and relaxed. For this record DFT relaxed all but the 54 held atoms of the slab's 165 (Zr₃₃F₁₃₂), in a periodic cell of 12.59 by 12.59 Å at 75° (1.54 nm²) that is 35 Å high.", "dft": "Plane-wave PAW DFT in our DFT code, with a cutoff of 570 eV (around which the plane waves fade out), the Γ point alone, Gaussian smearing of 0.02 eV and a dipole correction. Each gas is one molecule in a box, at the same cutoff. Structures were converged on r²SCAN+rVV10's own forces, to 0.03 eV/Å unless a doubt says otherwise, by our optimiser, in which a learned potential only chooses the next point. Each energy is then a single point with a search for lower electronic states, magnetic ones included. The values in HSE06-D3(BJ), rev-vdW-DF2, RPBE and ωB97M-V are such single points on r²SCAN+rVV10's structures, and not those methods' own minima or saddles. RPBE has no dispersion term, so can put a state that dispersion binds, as it does a large adsorbed molecule, far too high.", "search": "Each changed surface was searched with the potential PET-MAD-S 1.6, learned from r²SCAN without spin, with D3(BJ) added, in 480 relaxations from random starts, short hot dynamics, ligands placed anew and hops of anions. Only forms in which every ligand is whole and bonded to the reacting atom, and no other metal atom has moved by over 1.6 Å, were counted. Those counts include a deeper search, from new starts and with more moves of anions, for the surface with 3 tfac on its Zr atom and 3 F fewer, the surface with 4 tfac on its Zr atom and 4 F fewer and the surface without its Zr atom and 4 F. For the surface with 4 tfac on its Zr atom and 4 F fewer, DFT also relaxed a form that was found from another start, or on the matching slab of Hf. The vacancy was also searched without the limit on moves, which gained 0.1 eV at most. More starts were then made from these states' forms and their relatives' (with other ligands, or more or fewer, on this slab or a like one), and most were first relaxed and ranked with a second learned potential. Such a start led DFT to the given form of [the starting surface] and [the surface with 4 tfac on its Zr atom and 4 F fewer]. This record's counts and times leave out that ranking, and the starts that weren't kept. Molecules' shapes and spins were searched with the learned potential OrbMol-v2. DFT relaxed the lowest one or few of each, and its own lowest is given. A lower form may exist.", "crystal": "The bulk crystal is ZrF₄ in the space group C2/c, relaxed in r²SCAN+rVV10, with a 3×3×4 mesh of k-points."}, "known_errors": ["This sort missed our check against the temperatures at which chlorosilanes and TiCl₄ begin to etch fluoride powders, which tests only an order. Over 17 cases, the energy of an atom's whole removal from one flat face in r²SCAN+rVV10 put 28 of 38 like pairs (74%) in the measured order, where the mark was 75% and chance gives 50%. Those cases rest on seven slabs, and no other ligand or sort of surface was tested.", "A search with twice the effort and another seed led DFT to a form of one of the changed surfaces over 0.1 eV lower in 11 of 46 repeated cases (by up to 1.33 eV). Those repeats were made without any deeper search. On halides, slabs with 1.5 to 2.1 times the atoms changed 12 cases' energies by 0.076 eV on average (2.1% of their mean size), and by at most 0.22. VASP, on the same structures and where it found the same total moments, changed 26 cases' energies by 0.035 eV on average (1.3% of their mean size), and by at most 0.18. A finer k-mesh changed 24 cases' energies by 0.007 eV on average (0.2% of their mean size), and by at most 0.08.", "With two or more ligands on the atom, one search alone can miss a far lower form. ", "Molecules and crystals passed our check of the changes between like cases, against measured or tabulated enthalpies, which include the vibrations that these energies lack. r²SCAN+rVV10's mean errors, with their shares of the enthalpies' mean size, were 0.17 eV (5%) for 19 sublimations of halides, 0.10 eV (9%) for 13 gaseous dimers and adducts, 0.31 eV (33%) for 9 gas reactions that each exchange two to four F for Cl (half of it from InF₃ alone) and 0.33 eV (35%) for 4 reactions that form gaseous acetylacetonates. In the first two groups its values mostly lie above the enthalpies. On r²SCAN+rVV10's structures the four shares were 4, 8, 50 and 52% in HSE06-D3(BJ); 11, 10, 39 and 46% in rev-vdW-DF2; 43, 42, 41 and 53% in RPBE; 4, 5, 35 and 24% in ωB97M-V.", "Energies are electronic ones, extrapolated to no smearing, with no zero-point, thermal or entropy terms and no spin–orbit coupling. They hold for this slab and coverage, and the slab's size wasn't varied for this case.", "These are differences between minima. No barrier was calculated, nor any decomposition of the ligands, and each gas is the one written molecule, though some would condense or form larger ones."], "doubts": ["Some of these results are doubtful; see the notes after them."], "values": [{"quantity": "energy to take up the last ligand from its acid", "definition": "[the surface with 3 tfac on its Zr atom and 3 F fewer] + Htfac → [the surface with 4 tfac on its Zr atom and 4 F fewer] + HF", "eV": {"r²SCAN+rVV10": 0.33, "HSE06-D3(BJ)": 0.4, "rev-vdW-DF2": 0.46, "RPBE": 1.62, "ωB97M-V": 0.21}, "agreement": "The 4 methods with dispersion agree on the sign, and span 0.25 eV, or 76% of r²SCAN+rVV10's value. RPBE, without dispersion, has the same sign as r²SCAN+rVV10."}, {"quantity": "energy for the atom to leave with its ligands", "definition": "[the surface with 4 tfac on its Zr atom and 4 F fewer] → [the surface without its Zr atom and 4 F] + Zr(tfac)₄", "eV": {"r²SCAN+rVV10": 2.72, "HSE06-D3(BJ)": 2.27, "rev-vdW-DF2": 1.84, "RPBE": -1.81, "ωB97M-V": 2.8}, "agreement": "The 4 methods with dispersion agree on the sign, and span 0.96 eV, or 35% of r²SCAN+rVV10's value. RPBE, without dispersion, has the opposite sign to r²SCAN+rVV10."}, {"quantity": "energy for the atom to leave as its plain halide", "definition": "[the starting surface] → [the surface without its Zr atom and 4 F] + ZrF₄", "eV": {"r²SCAN+rVV10": 2.1, "HSE06-D3(BJ)": 1.54, "rev-vdW-DF2": 1.21, "RPBE": -0.87, "ωB97M-V": 2.12}, "agreement": "The 4 methods with dispersion agree on the sign, and span 0.91 eV, or 43% of r²SCAN+rVV10's value. RPBE, without dispersion, has the opposite sign to r²SCAN+rVV10."}, {"quantity": "energy of the whole removal from this site", "definition": "[the starting surface] + 4 Htfac → [the surface without its Zr atom and 4 F] + Zr(tfac)₄ + 4 HF", "eV": {"r²SCAN+rVV10": 1.82, "HSE06-D3(BJ)": 1.41, "rev-vdW-DF2": 1.34, "RPBE": 0.87, "ωB97M-V": 1.5}, "agreement": "The 4 methods with dispersion agree on the sign, and span 0.48 eV, or 26% of r²SCAN+rVV10's value. RPBE, without dispersion, has the same sign as r²SCAN+rVV10."}, {"quantity": "energy of the whole removal from the bulk crystal", "definition": "[one Zr atom's share of the bulk crystal] + 4 Htfac → Zr(tfac)₄ + 4 HF", "eV": {"r²SCAN+rVV10": 2.31, "HSE06-D3(BJ)": 2.16, "rev-vdW-DF2": 2.02, "RPBE": 2.12, "ωB97M-V": 2.0}, "agreement": "The 4 methods with dispersion agree on the sign, and span 0.31 eV, or 13% of r²SCAN+rVV10's value. RPBE, without dispersion, has the same sign as r²SCAN+rVV10."}], "notes": ["HSE06-D3(BJ), rev-vdW-DF2 and above all RPBE put the prepared surface below the rebuilt one, which shifts their values wherever only one side is rebuilt.", "With 3 tfac, 1 of the surface's own F has gone to a new site, and that state's energy includes this, on which the methods can differ much.", "In the search for the surface with 4 tfac on its Zr atom and 4 F fewer, the learned potential met a form 0.22 eV below the given one, in which a ligand was no longer bonded to the reacting atom, and which DFT didn't calculate. That form was passed over, so the state may be metastable.", "With 4 tfac, the Zr atom has moved 2.2 Å from its place in the rebuilt surface, and is already partly removed."], "states": {"about": "All of these are r²SCAN+rVV10's, unless a key names another method. An atom's number is its place in the cell, and a bonded neighbour is any atom within about 1.3 times the sum of the covalent radii. A slab's gap and edges are those of the whole thin slab at its k-points, surface states and underside included, so they aren't the material's own. Where a molecule has no bound empty level, its LUMO is a state of its box. The dipole is the whole cell's, and is positive where its positive end is on top. Numbers differ from state to state. Positions are those of the reacting atom, its ligands and their bonded neighbours, or of the atoms around a vacancy, with the vacuum along +z.", "each": [{"state": "the starting surface", "formula": "Zr₃₃F₁₃₂", "other_starts_relaxed_by_dft_lie_higher_by_eV": [0.06], "bonded_neighbours_Å": {"Zr161": "F164 1.88, F146 2.00, F165 2.04, F162 2.07, F141 2.07, F163 2.08"}, "bonds_that_tie_it_to_the_surface_Å": {"Zr161": [2.0, 2.04, 2.07, 2.07, 2.08]}, "bader_charges_e": {"Zr161": 2.88}, "gap_eV": {"r²SCAN+rVV10": 5.35, "HSE06-D3(BJ)": 6.89}, "band_edges_from_the_vacuum_eV": {"r²SCAN+rVV10": {"highest_filled": -10.2, "lowest_empty": -4.84}, "HSE06-D3(BJ)": {"highest_filled": -11.37, "lowest_empty": -4.48}}, "dipole_e_Å": 0.36, "positions_Å": "F141 9.02 8.54 17.37; F146 10.94 7.50 18.76; Zr161 9.47 8.69 19.39; F162 7.69 9.72 19.18; F163 10.50 10.39 18.79; F164 9.75 8.88 21.24; F165 8.31 7.00 19.41"}, {"state": "the surface with 3 tfac on its Zr atom and 3 F fewer", "formula": "Zr₃₃C₁₅H₁₂O₆F₁₃₈", "other_starts_relaxed_by_dft_lie_higher_by_eV": [0.0, 0.06, 0.63], "bonded_neighbours_Å": {"Zr160": "F146 2.11, F162 2.22, F141 2.24, O186 2.11, O172 2.12, O163 2.13, O177 2.18, O191 2.18"}, "bonds_that_tie_it_to_the_surface_Å": {"Zr160": [2.11, 2.22, 2.24]}, "ligands'_bonds_to_metal_atoms_Å": ["tfac: O163–Zr160 2.13, O172–Zr160 2.12", "tfac: O177–Zr160 2.18, O186–Zr160 2.11", "tfac: O191–Zr160 2.18, O200–Zr30 2.01"], "rise_from_its_starting_place_Å": 0.78, "bader_charges_e": {"Zr160": 2.82, "O163": -1.21, "O172": -1.22, "O177": -1.22, "O186": -1.22, "O191": -1.24, "O200": -1.24, "sum over the ligands": -1.85}, "gap_eV": {"r²SCAN+rVV10": 2.82, "HSE06-D3(BJ)": 3.67}, "dipole_e_Å": 1.07}, {"state": "the surface with 4 tfac on its Zr atom and 4 F fewer", "formula": "Zr₃₃C₂₀H₁₆O₈F₁₄₀", "other_starts_relaxed_by_dft_lie_higher_by_eV": [0.26, 0.54, 0.54, 0.54, 0.56], "bonded_neighbours_Å": {"Zr160": "F141 2.05, O162 2.06, O204 2.11, O199 2.11, O171 2.12, O190 2.17, O176 2.38"}, "bonds_that_tie_it_to_the_surface_Å": {"Zr160": [2.05]}, "ligands'_bonds_to_metal_atoms_Å": ["tfac: O162–Zr160 2.06, O171–Zr160 2.12", "tfac: O176–Zr21 2.24, O176–Zr160 2.38, O185–Zr21 2.22", "tfac: O190–Zr160 2.17, O199–Zr160 2.11", "tfac: O204–Zr160 2.11, O213–Zr30 2.11"], "rise_from_its_starting_place_Å": 1.46, "bader_charges_e": {"Zr160": 2.77, "O162": -1.2, "O171": -1.22, "O176": -1.26, "O185": -1.22, "O190": -1.23, "O199": -1.23, "O204": -1.24, "O213": -1.24, "sum over the ligands": -2.48}, "gap_eV": {"r²SCAN+rVV10": 3.04, "HSE06-D3(BJ)": 3.85}, "band_edges_from_the_vacuum_eV": {"r²SCAN+rVV10": {"highest_filled": -6.79, "lowest_empty": -3.75}, "HSE06-D3(BJ)": {"highest_filled": -7.27, "lowest_empty": -3.42}}, "dipole_e_Å": 1.64, "positions_Å": "Zr21 6.03 9.64 17.93; Zr30 7.26 5.66 17.87; F141 8.08 9.70 18.81; Zr160 8.29 9.76 20.85; O162 8.14 11.74 21.41; C163 8.98 12.54 21.95; C164 8.33 13.72 22.67; F165 7.43 13.29 23.57; F166 7.70 14.53 21.81; F167 9.23 14.46 23.35; C168 10.34 12.41 21.94; C169 10.96 11.34 21.25; C170 12.44 11.22 21.27; O171 10.29 10.45 20.65; H172 10.96 13.14 22.43; H173 12.79 10.49 20.54; H174 12.73 10.90 22.28; H175 12.91 12.19 21.08; O176 6.09 10.28 20.08; C177 5.03 10.44 20.84; C178 5.14 11.49 21.94; F179 5.59 12.64 21.47; F180 5.99 11.04 22.90; F181 3.97 11.71 22.55; C182 3.88 9.73 20.78; C183 3.63 8.68 19.85; C184 2.51 7.75 20.14; O185 4.35 8.49 18.84; H186 3.10 9.96 21.49; H187 2.86 6.96 20.81; H188 1.69 8.28 20.63; H189 2.15 7.27 19.24; O190 8.98 9.67 22.91; C191 8.67 8.95 23.90; C192 9.48 9.25 25.17; F193 8.88 10.24 25.85; F194 9.56 8.19 25.98; F195 10.72 9.65 24.87; C196 7.67 8.00 23.95; C197 6.81 7.80 22.87; C198 5.67 6.83 22.94; O199 6.91 8.46 21.78; H200 7.53 7.43 24.86; H201 5.51 6.39 21.96; H202 5.83 6.06 23.69; H203 4.77 7.39 23.20; O204 9.35 7.95 20.65; C205 9.87 6.94 21.23; C206 11.20 7.17 21.98; F207 11.78 8.32 21.64; F208 10.97 7.21 23.31; F209 12.06 6.17 21.76; C210 9.33 5.68 21.36; C211 8.10 5.29 20.82; C212 7.46 4.03 21.29; O213 7.52 6.00 19.93; H214 9.87 4.96 21.97; H215 6.37 4.09 21.18; H216 7.75 3.80 22.31; H217 7.80 3.22 20.63"}, {"state": "Htfac", "formula": "C₅H₅O₂F₃", "bonded_neighbours_Å": {"H1": "O11 1.02"}, "bader_charges_e": {"H1": 0.65, "O11": -1.19}}, {"state": "HF", "formula": "HF", "bonded_neighbours_Å": {"H1": "F2 0.92"}, "bader_charges_e": {"H1": 0.72, "F2": -0.72}}, {"state": "the surface without its Zr atom and 4 F", "formula": "Zr₃₂F₁₂₈", "other_starts_relaxed_by_dft_lie_higher_by_eV": [0.28], "bonded_neighbours_Å": {"F141": "Zr21 1.88", "F160": "Zr23 1.87", "Zr21": "F141 1.88, F142 1.91, F114 2.12, F111 2.14, F127 2.17, F110 2.21, F128 2.25", "Zr30": "F147 1.87, F128 2.02, F117 2.04, F134 2.04, F139 2.05, F109 2.12", "Zr26": "F148 1.87, F118 2.07, F122 2.08, F120 2.08, F125 2.10, F126 2.15, F121 2.20", "Zr22": "8 F at 2.07 to 2.14"}, "gap_eV": {"r²SCAN+rVV10": 5.56, "HSE06-D3(BJ)": 7.06}, "dipole_e_Å": 0.02, "positions_Å": "Zr21 5.99 9.62 17.95; Zr22 8.85 8.41 15.14; Zr26 12.36 7.21 17.04; Zr30 7.30 5.73 17.91; F141 6.92 10.15 19.50; F160 11.33 11.30 18.92"}, {"state": "Zr(tfac)₄", "formula": "ZrC₂₀H₁₆O₈F₁₂", "other_starts_relaxed_by_dft_lie_higher_by_eV": [0.05], "bonded_neighbours_Å": {"Zr1": "8 O at 2.17 to 2.21"}, "bader_charges_e": {"Zr1": 2.77, "O2": -1.21, "O11": -1.22, "O16": -1.21, "O25": -1.23, "O30": -1.21, "O39": -1.23, "O44": -1.21, "O53": -1.23}, "homo_lumo_gap_eV": {"r²SCAN+rVV10": 3.38, "HSE06-D3(BJ)": 4.22}, "positions_Å": "Zr1 11.09 10.60 11.27; O2 9.54 10.84 12.83; C3 8.53 11.60 12.91; C4 7.59 11.22 14.06; F5 6.49 11.98 14.10; F6 8.22 11.35 15.24; F7 7.21 9.94 13.95; C8 8.24 12.69 12.12; C9 9.16 13.15 11.16; C10 8.86 14.37 10.35; O11 10.26 12.58 10.93; H12 7.33 13.24 12.29; H13 8.00 14.92 10.73; H14 8.66 14.06 9.33; H15 9.74 15.01 10.32; O16 12.76 12.04 11.19; C17 13.84 12.12 11.85; C18 14.83 13.12 11.26; F19 16.00 13.15 11.91; F20 14.31 14.36 11.29; F21 15.09 12.83 9.97; C22 14.17 11.44 13.00; C23 13.22 10.62 13.65; C24 13.56 9.94 14.93; O25 12.06 10.42 13.20; H26 15.14 11.59 13.45; H27 14.49 10.30 15.37; H28 13.66 8.87 14.73; H29 12.74 10.06 15.64; O30 9.20 10.22 10.18; C31 8.27 9.39 10.37; C32 7.03 9.67 9.52; F33 6.59 10.92 9.75; F34 7.33 9.58 8.21; F35 6.02 8.83 9.77; C36 8.29 8.28 11.19; C37 9.47 7.91 11.87; C38 9.51 6.67 12.71; O39 10.55 8.57 11.80; H40 7.42 7.65 11.27; H41 9.58 6.98 13.75; H42 8.62 6.06 12.58; H43 10.41 6.10 12.48; O44 12.84 9.32 10.88; C45 13.70 9.32 9.95; C46 14.89 8.40 10.24; F47 15.46 8.73 11.41; F48 15.84 8.46 9.30; F49 14.49 7.13 10.33; C50 13.64 10.01 8.76; C51 12.49 10.74 8.40; C52 12.42 11.43 7.08; O53 11.48 10.84 9.15; H54 14.46 9.93 8.06; H55 13.23 11.15 6.41; H56 12.46 12.51 7.26; H57 11.45 11.22 6.61"}, {"state": "ZrF₄", "formula": "ZrF₄", "bonded_neighbours_Å": {"Zr1": "F5 1.90, F3 1.90, F2 1.90, F4 1.90"}, "bader_charges_e": {"Zr1": 2.75, "F5": -0.69}}]}, "notes_on_the_results": {"doubts": ["In the surface with 3 tfac on its Zr atom and 3 F fewer the ligands come within 2.3 Å of their periodic images, so its energy is that of a crowded layer.", "In the surface with 4 tfac on its Zr atom and 4 F fewer the ligands come within 2.5 Å of their periodic images, so its energy is that of a crowded layer."]}, "run_times": ["r²SCAN+rVV10 relaxation in our DFT code, with the learned potential PET-MAD choosing the steps, 16 runs (160 to 217 atoms): 61 to 799 s each on 16 vCPUs (AMD EPYC, AMD EPYC 9755, Intel Xeon, Intel Xeon 6975P-C).", "r²SCAN+rVV10 single point in our DFT code, with a search for lower electronic states, 16 runs (160 to 217 atoms): 142 to 1,058 s each on 16 vCPUs (AMD EPYC, AMD EPYC 9755, Intel Xeon, Intel Xeon 6975P-C).", "search for low forms with the learned potential PET-MAD and D3(BJ), 11 runs (160 to 217 atoms): 2,609 to 9,487 s each on 16 vCPUs (AMD EPYC, Intel Xeon).", "search for low forms with the learned potential PET-MAD and D3(BJ) (165 atoms): 3,458 s on 32 vCPUs (AMD EPYC).", "rev-vdW-DF2 single point in our DFT code, with a search for lower electronic states, 5 runs (160 to 217 atoms): 96 to 238 s each on 16 vCPUs (AMD EPYC, AMD EPYC 9755).", "RPBE single point in our DFT code, with a search for lower electronic states, 5 runs (160 to 217 atoms): 77 to 333 s each on 16 vCPUs (AMD EPYC, AMD EPYC 9755, Intel Xeon).", "HSE06-D3(BJ) single point in our DFT code, with a search for lower electronic states, 3 runs (165 to 217 atoms): 23 to 32 s each on one H100.", "ωB97M-V single point in our DFT code, with a search for lower electronic states, 3 runs (165 to 217 atoms): 79 to 106 s each on one H100.", "search for a molecule's low forms with the learned potential OrbMol-v2, 4 runs (2 to 57 atoms): 13 to 888 s each on 8 vCPUs (AMD EPYC, Intel Xeon).", "r²SCAN+rVV10 relaxation of a molecule in our DFT code, with the learned potential OrbMol-v2 choosing the steps, 5 runs (2 to 57 atoms): 12 to 186 s each on 16 vCPUs (AMD EPYC, Intel Xeon).", "r²SCAN+rVV10 single point of a molecule in our DFT code, with a search for lower electronic states, 3 runs (15 to 57 atoms): 43 to 206 s each on 16 vCPUs (AMD EPYC, Intel Xeon).", "rev-vdW-DF2 single point of a molecule in our DFT code, with a search for lower electronic states, 2 runs (15 to 57 atoms): 20 to 85 s each on 16 vCPUs (AMD EPYC, Intel Xeon).", "RPBE single point of a molecule in our DFT code, with a search for lower electronic states, 2 runs (15 to 57 atoms): 10 to 120 s each on 16 vCPUs (AMD EPYC, Intel Xeon).", "HSE06-D3(BJ) single point of a molecule in our DFT code, with a search for lower electronic states, 2 runs (5 to 15 atoms): 12 to 19 s each on one H200.", "ωB97M-V single point of a molecule in our DFT code, with a search for lower electronic states, 2 runs (5 to 15 atoms): 14 to 22 s each on one H200.", "r²SCAN+rVV10 single point of a molecule in our DFT code, with a search for lower electronic states, 2 runs (2 to 5 atoms): 32 to 44 s each on 8 vCPUs (AMD EPYC).", "rev-vdW-DF2 single point of a molecule in our DFT code, with a search for lower electronic states, 2 runs (2 to 5 atoms): 18 to 20 s each on 8 vCPUs (AMD EPYC).", "RPBE single point of a molecule in our DFT code, with a search for lower electronic states, 2 runs (2 to 5 atoms): 9 to 12 s each on 8 vCPUs (AMD EPYC).", "HSE06-D3(BJ) single point of a molecule in our DFT code, with a search for lower electronic states (2 atoms): 19 s on 8 vCPUs (AMD EPYC).", "ωB97M-V single point of a molecule in our DFT code, with a search for lower electronic states (2 atoms): 66 s on 8 vCPUs (AMD EPYC).", "HSE06-D3(BJ) single point in our DFT code, with a search for lower electronic states, 2 runs (160 atoms): 21 to 22 s each on one H200.", "ωB97M-V single point in our DFT code, with a search for lower electronic states, 2 runs (160 atoms): 59 to 61 s each on one H200.", "HSE06-D3(BJ) single point of a molecule in our DFT code, with a search for lower electronic states (57 atoms): 398 s on 16 vCPUs (Intel Xeon).", "a run of our DFT code that needed more memory (57 atoms): 531 s on 16 vCPUs (Intel Xeon).", "ωB97M-V single point of a molecule in our DFT code, with a search for lower electronic states (57 atoms): 592 s on 32 vCPUs (AMD EPYC).", "r²SCAN+rVV10 single point of the bulk crystal in our DFT code, with a search for lower electronic states (30 atoms): 18 s on 16 vCPUs (AMD EPYC).", "rev-vdW-DF2 single point of the bulk crystal in our DFT code, with a search for lower electronic states (30 atoms): 11 s on 16 vCPUs (AMD EPYC).", "RPBE single point of the bulk crystal in our DFT code, with a search for lower electronic states (30 atoms): 10 s on 16 vCPUs (AMD EPYC).", "HSE06-D3(BJ) single point of the bulk crystal in our DFT code, with a search for lower electronic states (30 atoms): 23 s on one H200.", "ωB97M-V single point of the bulk crystal in our DFT code, with a search for lower electronic states (30 atoms): 36 s on one H200."]}